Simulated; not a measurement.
{"formula": "C15H10CdO6", "space_group": "P2/c", "property": "electric field gradients and quadrupole couplings", "method": {"name": "r²SCAN+rVV10", "program": "dft", "known_error": "In our tests on 74 crystals, 83 quadrupole couplings of various elements lay typically 10% from the measured ones, and within 25% four times in five, though small ones can be far off."}, "notes": ["The gradients are for atoms at rest. Vzz is the tensor's principal value of largest size. A coupling is the size of eQVzz/h, for the isotope's tabulated quadrupole moment Q (Stone, IAEA, INDC(NDS)-0833, 2021). A site's number counts its element's sites in the structure's order.", "Our tests had no ²H. Where water or a CH₃, NH₃ or NH₄ group turns, a measured coupling is an average, and can be far smaller.", "The remaining notes are on the crystal's structure and ground state.", "The gap in r²SCAN+rVV10 is typically 20 to 30% too narrow, by our tests."], "values": {"sites": {"Cd": {"Vzz_1e21_V_per_m2": -7.87, "asymmetry": 0.48}, "H1": {"Vzz_1e21_V_per_m2": 3.44, "asymmetry": 0.13, "isotope": "2H", "quadrupole_coupling_size_MHz": 0.238, "highest_NQR_line_MHz": 0.186}, "H2": {"Vzz_1e21_V_per_m2": 2.85, "asymmetry": 0.05, "isotope": "2H", "quadrupole_coupling_size_MHz": 0.197, "highest_NQR_line_MHz": 0.151}, "H3": {"Vzz_1e21_V_per_m2": 2.85, "asymmetry": 0.03, "isotope": "2H", "quadrupole_coupling_size_MHz": 0.197, "highest_NQR_line_MHz": 0.149}, "H4": {"Vzz_1e21_V_per_m2": 2.85, "asymmetry": 0.04, "isotope": "2H", "quadrupole_coupling_size_MHz": 0.197, "highest_NQR_line_MHz": 0.15}, "H5": {"Vzz_1e21_V_per_m2": 2.93, "asymmetry": 0.06, "isotope": "2H", "quadrupole_coupling_size_MHz": 0.202, "highest_NQR_line_MHz": 0.155}, "C1": {"Vzz_1e21_V_per_m2": 4.61, "asymmetry": 0.12}, "C2": {"Vzz_1e21_V_per_m2": 3.97, "asymmetry": 0.48}, "C3": {"Vzz_1e21_V_per_m2": 2.46, "asymmetry": 0.65}, "C4": {"Vzz_1e21_V_per_m2": 3.36, "asymmetry": 0.11}, "C5": {"Vzz_1e21_V_per_m2": 3.42, "asymmetry": 0.1}, "C6": {"Vzz_1e21_V_per_m2": 3.42, "asymmetry": 0.13}, "C7": {"Vzz_1e21_V_per_m2": 3.29, "asymmetry": 0.13}, "C8": {"Vzz_1e21_V_per_m2": 2.67, "asymmetry": 0.4}, "O1": {"Vzz_1e21_V_per_m2": -14.4, "asymmetry": 0.6, "Vzz_axis": "at 90° to the line to its nearest atom, an H", "isotope": "17O", "quadrupole_coupling_size_MHz": 8.9, "highest_NQR_line_MHz": 2.52}, "O2": {"Vzz_1e21_V_per_m2": -18.4, "asymmetry": 0.27, "Vzz_axis": "at 90° to its shortest bond (to C)", "isotope": "17O", "quadrupole_coupling_size_MHz": 11.4, "highest_NQR_line_MHz": 3.36}, "O3": {"Vzz_1e21_V_per_m2": -12.1, "asymmetry": 0.74, "Vzz_axis": "at 87° to its shortest bond (to C)", "isotope": "17O", "quadrupole_coupling_size_MHz": 7.52, "highest_NQR_line_MHz": 2.07}, "O4": {"Vzz_1e21_V_per_m2": -11.4, "asymmetry": 0.53, "Vzz_axis": "at 82° to its shortest bond (to C)", "isotope": "17O", "quadrupole_coupling_size_MHz": 7.07, "highest_NQR_line_MHz": 2.02}}}, "structure": {"cell": {"a": 14.846, "b": 6.316, "c": 6.712, "beta": 102.76}, "sites": [["Cd", "2e", 0, 0.1551, 0.25], ["H", "4g", 0.0382, 0.3981, 0.8491], ["H", "4g", 0.1816, 0.4571, 0.1354], ["H", "4g", 0.3149, 0.1041, 0.4844], ["H", "4g", 0.3344, 0.3708, 0.7495], ["H", "4g", 0.4662, 0.0673, 0.0954], ["C", "2f", 0.5, 0.475, 0.25], ["C", "4g", 0.1487, 0.0574, 0.9842], ["C", "4g", 0.239, 0.1649, 0.0539], ["C", "4g", 0.2442, 0.3725, 0.1276], ["C", "4g", 0.3196, 0.0559, 0.0435], ["C", "4g", 0.3294, 0.4683, 0.1925], ["C", "4g", 0.4047, 0.1526, 0.1081], ["C", "4g", 0.4108, 0.3589, 0.1856], ["O", "2e", 0, 0.5066, 0.25], ["O", "2f", 0.5, 0.6692, 0.25], ["O", "4g", 0.0735, 0.1624, 0.9694], ["O", "4g", 0.147, 0.1349, 0.435]], "relaxed_in": "r²SCAN+rVV10", "starting_structure": "a measured one from the Crystallography Open Database"}, "ground_state": {"method": "r²SCAN+rVV10", "program": "dft", "energy_above_hull_meV_per_atom": 177, "magnetic_order": "none"}, "notes_on_the_results": {"notes": ["By Löwdin's projections, O1's p orbital along the axis of Vzz holds 1.97 electrons, and the two across it 1.59 each on average; O2's p orbital along the axis of Vzz holds 1.86 electrons, and the two across it 1.43 each on average; O3's p orbital along the axis of Vzz holds 1.84 electrons, and the two across it 1.54 each on average. These counts move charge from anions to cations, so they compare only between sites with like neighbours, and to about 0.03 electron. In our tests such counts followed large changes of a gradient, but not always those of about 10%.", "The remaining notes are on the crystal's structure and ground state.", "Its volume ends 7% smaller and its cell's c ends 6% shorter than in the measured structure from which it began. The calculation leaves out thermal and zero-point expansion."]}, "run_times": {"this_property": ["r²SCAN+rVV10 single point with electric field gradients (64 atoms, 72 k-points): 22 s on 16 vCPUs (AMD EPYC).", "r²SCAN+rVV10 single point (64 atoms, 72 k-points): 36 s on 16 vCPUs (AMD EPYC).", "Together these used 15 vCPU-minutes."]}}